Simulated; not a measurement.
{"material": "Pm-3n W(100) on Fm-3m ScB₁₂(100)", "family": "joints between two conductors", "design": {"substrate": "ScB12", "film": "W Pm-3n", "fit": 1}, "method": "One abrupt interface between two stoichiometric slabs in vacuum, at 0 K, with the film strained to the substrate. Indices are on the axes of each space group's standard setting. Each crystal was relaxed beforehand in r²SCAN+rVV10 in VASP. The learned potential PET-MAD ranked its faces and endings, and with D3 chose the arrangement, and but for magnetic metals and some other magnets set the film's thinning and inner displacements and each slab's far face, which DFT holds as they are. r²SCAN+rVV10 in our DFT code (PAW, 480 eV, dipole correction) relaxed up to 6 Å on each side of the interface, and the same atoms of each slab alone, for up to three pairs of endings. The values are those of the pair with the highest work of separation less the cost of its two cuts, which is the potential's less what the bare slabs gain in DFT.", "check_against_measurements": {"summary": "The works were compared with published values for 30 pairs. The 6 pairs of solid elements, whose values rest on estimated surface energies, were 0.27 J/m² off (root mean square), but the 24 of a metal on a carbide, nitride or boride, mostly measured as liquid drops and then raised by 28% (the median by which the solid metals' calculated surface energies exceed their liquids' measured surface tensions), were 1.3 J/m² too high on average, and their differences hardly beat predicting none (1.15 against 1.26 J/m²). The work functions of 41 faces, nearly all of elements, were 0.31 eV off, and 0.11 eV too low on average. Works between other compounds, and the distance, are unchecked. About a fifth of the library was added after this comparison: most of its magnets, ordered alloys and semimetals, every crystal of over 24 atoms, and those with Pr, Nd or a noble gas.", "properties": {"work of separation": {"bar": "missed, with an error in a change of 1.18 J/m², against a bar of 0.45 and 1.44 for predicting no change", "least_change_taken_as_resolved": "1.45 J/m²"}, "contact potential": {"bar": "missed, with an error in a change of 0.41 eV, against a bar of 0.30 and 0.82 for predicting no change", "least_change_taken_as_resolved": "0.45 eV"}}}, "warnings": ["Nothing tests whether the two crystals would react, or whether this interface could be grown. Other faces, endings or oxygen contents can give very different values."], "caution": "Some of these results are doubtful; see the notes after them.", "substrate": {"formula": "ScB12", "space_group": "Fm-3m", "lattice_lengths_A": [7.398, 7.398, 7.398], "face": "(100)", "cells_in_the_ending": 1, "outer_planes_before_relaxing": "B₄, B₄ at 1.2 Å, ScB₄ at 2.4 Å", "bare_work_function_eV": 5.08}, "film": {"formula": "W", "space_group": "Pm-3n", "lattice_lengths_A": [5.037, 5.037, 5.037], "face": "(100)", "cells_in_the_ending": 1, "outer_planes_before_relaxing": "W, W₃ at 1.3 Å, W at 2.5 Å", "note": "The lattice lengths are the unstrained crystal's, and the bare levels the strained film's.", "bare_work_function_eV": 4.43}, "fit": "1 cell of W(100) on 1 of ScB₁₂(100), with [001] along [011], in 27.4 Å² and 59 atoms; the film is strained by +3.9% and +3.9% in the plane and −1.9% along its normal", "values": {"work_of_separation_J_per_m2": 6.47, "shortest_distance_across_A": 2.28, "contact_potential_eV": -0.65}, "standard_errors": {}, "definitions": {"work_of_separation_J_per_m2": "The energy to part the interface into two relaxed slabs, with the film still strained.", "shortest_distance_across_A": "The shortest distance between an atom of the substrate and one of the film.", "contact_potential_eV": "The film's work function less the substrate's, on the bare faces that join."}, "search": ["the learned potential PET-MAD, with D3's dispersion, relaxed 32 placings of 4 pairs of endings, and has a work of separation of 6.79 J/m² for this one", "ScB₁₂ ends, before relaxing and in one cell of its face, in B₄, B₄ at 1.2 Å, ScB₄ at 2.4 Å", "W ends, before relaxing and in one cell of its face, in W, W₃ at 1.3 Å, W at 2.5 Å"], "other_endings": ["in the same DFT with W ending in W₃, W at 1.3 Å, W₃ at 2.5 Å, which ranks 0.55 J/m² behind: contact potential −0.19 eV and work of separation 5.92 J/m² (its joined cell's furthest atom, of B, moved 0.32 Å)"], "bonding": "shortest distance across 2.28 Å (W–B, the film's atom first); contacts within 1.17 times their covalent radii and 0.7 Å of both atoms' shortest: W–B 58.5 per nm² at 2.28–2.49 Å", "structure": {"cell_A": [[5.231, 0.0, 0.0], [0.0, 5.231, 0.0], [0.0, 0.0, 35.84]], "symbols": "Sc B B B B B B B B B B B B Sc B B B B B B B B B B B B Sc B B B B B B B B B B B B W W W W W W W W W W W W W W W W W W W W", "substrate_atoms": 39, "positions_from_the_learned_potential_A": [[2.68, 2.55, 7.5], [3.7, 0.29, 7.13], [2.06, 0.08, 7.38], [5.15, 3.17, 7.39], [4.94, 1.54, 7.12], [0.93, 0.91, 8.33], [4.33, 4.31, 8.34], [1.0, 4.23, 8.22], [4.42, 0.81, 8.61], [1.76, 1.71, 9.63], [3.52, 3.47, 9.63], [1.75, 3.48, 9.57], [3.55, 1.68, 9.78], [0.01, 5.22, 10.91], [0.88, 2.65, 10.88], [4.42, 2.68, 10.92], [2.55, 0.81, 10.92], [2.58, 4.35, 10.88], [3.5, 3.5, 12.15], [1.73, 1.73, 12.15], [3.5, 1.73, 12.15], [1.73, 3.5, 12.15], [4.34, 4.34, 13.33], [0.88, 0.89, 13.33], [4.36, 0.87, 13.3], [0.88, 4.35, 13.34], [2.61, 2.61, 14.74], [3.46, 0.04, 14.57], [1.77, 0.03, 14.58], [5.22, 3.44, 14.57], [5.21, 1.76, 14.6], [0.9, 0.89, 15.84], [4.32, 4.33, 15.8], [0.9, 4.33, 15.79], [4.32, 0.89, 15.85], [1.65, 1.69, 17.22], [3.62, 3.5, 17.12], [1.6, 3.5, 17.12], [3.58, 1.69, 17.23], [5.23, 2.44, 28.72], [2.61, 3.76, 28.66], [2.61, 1.11, 28.66], [5.22, 5.05, 27.88], [2.61, 5.05, 26.39], [3.92, 2.44, 26.38], [1.29, 2.44, 26.38], [5.22, 5.05, 25.27], [5.22, 2.44, 23.97], [2.6, 3.75, 23.97], [2.6, 1.13, 23.97], [5.22, 5.05, 22.75], [2.6, 5.03, 21.59], [3.94, 2.43, 21.5], [1.28, 2.43, 21.5], [5.22, 5.08, 20.29], [5.23, 2.54, 18.82], [2.61, 3.8, 19.13], [2.61, 1.08, 19.24], [5.23, 5.2, 17.74]], "relaxed_positions_A": [[2.68, 2.55, 7.5], [3.7, 0.29, 7.13], [2.06, 0.08, 7.38], [5.15, 3.17, 7.39], [4.94, 1.54, 7.12], [0.93, 0.91, 8.33], [4.33, 4.31, 8.34], [1.0, 4.23, 8.22], [4.42, 0.81, 8.61], [1.76, 1.71, 9.63], [3.52, 3.47, 9.63], [1.75, 3.48, 9.57], [3.55, 1.68, 9.78], [0.01, 5.22, 10.91], [0.88, 2.65, 10.88], [4.42, 2.68, 10.92], [2.55, 0.81, 10.92], [2.58, 4.35, 10.88], [3.5, 3.5, 12.15], [1.73, 1.73, 12.15], [3.5, 1.73, 12.15], [1.73, 3.5, 12.15], [4.34, 4.36, 13.32], [0.87, 0.89, 13.32], [4.35, 0.88, 13.31], [0.88, 4.35, 13.33], [2.6, 2.63, 14.74], [3.45, 0.02, 14.58], [1.77, 0.01, 14.58], [5.22, 3.46, 14.59], [5.21, 1.78, 14.59], [0.89, 0.9, 15.82], [4.32, 4.34, 15.82], [0.9, 4.34, 15.82], [4.32, 0.9, 15.83], [1.61, 1.72, 17.17], [3.61, 3.53, 17.17], [1.6, 3.53, 17.17], [3.61, 1.72, 17.17], [5.23, 2.62, 28.74], [2.61, 3.93, 28.68], [2.61, 1.29, 28.68], [5.23, 5.22, 27.9], [2.61, 5.23, 26.42], [3.93, 2.61, 26.4], [1.29, 2.61, 26.4], [5.22, 5.23, 25.29], [5.22, 2.61, 23.99], [2.6, 3.92, 23.99], [2.6, 1.3, 23.99], [5.22, 5.23, 22.79], [2.61, 5.23, 21.59], [3.93, 2.62, 21.48], [1.28, 2.62, 21.48], [5.22, 5.23, 20.33], [5.22, 2.62, 18.83], [2.61, 3.99, 19.17], [2.6, 1.26, 19.17], [5.22, 5.24, 17.75]], "largest_force_eV_per_A": 0.033}, "notes_on_the_results": {"warnings": ["ScB₁₂ has few states at its Fermi level, which its faces, strain or doping can therefore move, and it's calculated without spin–orbit coupling."]}, "run_times": ["structure search with the learned potential PET-MAD and D3 (59 atoms): 275 s on 16 vCPUs (AMD EPYC).", "r²SCAN+rVV10 relaxation of a slab in our DFT code, 5 runs (20 to 59 atoms): 35 to 139 s each on 16 vCPUs (AMD EPYC, Intel Xeon).", "r²SCAN+rVV10 single point of a slab in our DFT code, 5 runs (20 to 59 atoms): 56 to 175 s each on 16 vCPUs (AMD EPYC, Intel Xeon)."]}